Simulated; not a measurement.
{"formula": "Na2TlYF8", "space_group": "Pmmm", "property": "effective masses", "method": {"name": "r²SCAN without spin–orbit coupling or phonons, as the bare bands' conductivity masses, averaged over each edge's carriers at 300 K", "program": "The DFT code and BoltzTraP2 26.3.1", "known_error": "We have no test on bands as narrow as its holes', whose masses depend strongly on the functional, and whose real carriers often hop as small polarons, while in our tests the electrons' masses of 12 semiconductors were 8% off HSE06's."}, "notes": ["A carrier's mass is the harmonic mean over directions.", "The distance to the next band is the least at one k-point, among the states within 0.1 eV of the edge.", "Coordinates of k are in the reciprocal axes of the conventional cell.", "The remaining notes are on the crystal's structure and ground state.", "The gap of a halide in r²SCAN is typically 25 to 35% too narrow, by our tests."], "structure": {"cell": {"a": 3.77, "b": 5.456, "c": 7.575}, "sites": [["Na", "2q", 0, 0, 0.2479], ["Tl", "1f", 0.5, 0.5, 0], ["Y", "1h", 0.5, 0.5, 0.5], ["F", "2m", 0, 0.2648, 0], ["F", "2n", 0, 0.2666, 0.5], ["F", "4v", 0.5, 0.2669, 0.2497]], "relaxed_in": "r²SCAN", "starting_structure": "a calculated one from the Alexandria database"}, "values": {"electron_mass_mₑ": 0.94, "electron_masses_by_direction_mₑ": {"along a": 0.73, "along b": 1.1, "along c": 1.1}, "electron_density_of_states_mass_mₑ": 0.92, "effective_density_of_conduction_states_at_300_K_per_cm3": 2.2e+19, "conduction_bottom_at": "Γ", "distance_to_the_next_conduction_band_eV": 4.36, "hole_mass_mₑ": 3.1, "hole_masses_by_direction_mₑ": {"along c": 2.1, "along a": 2.2, "along b": 19}, "hole_density_of_states_mass_mₑ": 3.9, "effective_density_of_valence_states_at_300_K_per_cm3": 1.9e+20, "valence_top_at": "zone-boundary point k = (0.5, 0, 0)", "distance_to_the_next_valence_band_eV": 0.1}, "ground_state": {"method": "r²SCAN", "program": "dft", "energy_above_hull_meV_per_atom": 10, "magnetic_order": "none"}, "run_times": {"this_property": ["r²SCAN single point with band energies (12 atoms, 60 k-points, bands at 69 k-points): 7 s on 4 vCPUs (AMD EPYC).", "r²SCAN single point with band energies, 4 runs (12 atoms, 60 k-points): from 5 s (bands at 278 k-points) to 9 s (bands at 320 k-points) on 16 vCPUs, summing to 30 s.", "BoltzTraP2, band interpolation and Boltzmann transport (12 atoms, 6 bands, 474 irreducible k-points): 7 s on 4 vCPUs (AMD EPYC).", "Together these used 8.9 vCPU-minutes."]}}